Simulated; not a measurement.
{"compound": "Pb2(hmds)2(OiPr)2", "formula": "C18H50N2O2Pb2Si4", "g_per_mol": 853.4, "ligands_with_charges_guessed_from_their_bond_lengths": {"hmds": "C[Si](C)(C)[N-][Si](C)(C)C, bound by 1 N", "OiPr": "CC(C)[O-], bound by 1 O to 2 metal atoms"}, "crystal": "The start is a measured structure (at 150 K, Wang et al., 2015, doi:10.1021/acs.organomet.5b00052; COD 4087389). As it's used here, it's in P-1 and is made of molecules, with 1 C18H50N2O2Pb2Si4 in a primitive cell.", "method": "Plane-wave PAW DFT in VASP 6.6.1, at 520 eV, without spin–orbit coupling. rev-vdW-DF2 relaxed the crystal, with its cell and in its starting symmetry unless a mode at Γ proved clearly unstable, and the free molecule. r²SCAN-D4, r²SCAN+rVV10 and, in all but the dearest crystals, PBE0-D4 are single points on those structures. The compound is taken to stay this crystal and to evaporate whole: melting, other crystal forms, the loss of a ligand and decomposition weren't calculated, so a value doesn't show that it can be sublimed. Each molecule is in a cube that keeps it over 9 Å from its images, with a dipole correction. The crystal's k-mesh is 2×2×2 for its energies, in a primitive cell of 7.2×10.4×11.6 Å. PBE0's exact exchange is cut off at 7 Å in both phases. No other size of molecule was tried in the vapour. Every method shares rev-vdW-DF2's harmonic vibrations. The crystal has no thermal expansion or disorder, which overstates the entropy of sublimation and the pressure. The gas is ideal, with one conformer and any mirror image. Above its melting point the real pressure is the liquid's, which is lower. The vibrations come from finite differences, of 0.007 Å in the gas and 0.007 Å in the crystal, in a cell of 156 atoms at one k-point, with Phonopy and no dipole–dipole correction. Imaginary modes count as real, and none as under 8 cm⁻¹. By our own approximation, each group that can turn has a weak further spring, so that its entropy tends to a free rotor's and doesn't grow without limit.", "known_errors": ["In a check against measurements, rev-vdW-DF2 met our marks for enthalpies and temperatures, but missed our mark for changes between like compounds. They're mostly halides, carbonyls, cyclopentadienyls and β-diketonates, with no amide or alkoxide. Some vibrations, single points and gases' shapes were redone after its first scores.", "On 69 measured crystals the enthalpy's mean error was 13% in rev-vdW-DF2, 13% in r²SCAN-D4, 19% in r²SCAN+rVV10 and 11% in PBE0-D4, with biases of +8%, +3%, +17% and +3%. Part of that is the measurements', as two of one compound differ by 13% on average, in the 39 that have several. In rev-vdW-DF2 the change between 92 like pairs was off by 14 kJ/mol (81% of its mean size), with the right sign in 40 of the 53 changes of 10 kJ/mol or more.", "On 29, the kelvins at which a measured pressure is reached were off by 8%, 12%, 8% and 12%, in that order of methods, and the pressures by a mean 1.0, 1.6, 1.0 and 1.7 powers of ten. For the 16 metal-organics, hypothetical packings included, log10 of the calculated pressure over the measured one averaged +1.2, +1.9, +0.1 and +2.4, and 9 M(acac)3's entropies of sublimation were 12 to 20% too high, which r²SCAN+rVV10's high enthalpies offset.", "Hypothetical packings were off by 24% in 25 enthalpies and 15% in 6 temperatures, in rev-vdW-DF2. The worst temperature, ZrBr4's, was off by -44%.", "A second DFT program, our DFT code, repeated 44 early crystals' static energies on the same structures. It differed by a mean 1.5% in r²SCAN+rVV10, but was always lower in rev-vdW-DF2: by 4 to 7% for compounds with carbon, and by up to 18% for halides.", "In small crystals, 680 eV (six tested) or finer grids (five) moved the static energies by 0.6% at most. Another 3 Å on the least vacuum and the mesh's least repeat (eleven) moved them by up to 0.3%, or 2% in SbI3. A larger cell for the vibrations moved six crystals' entropies by up to 1.6%, and their lowest optical modes by up to 7%, but in 39 whose first cell had forces of over 0.04 eV/Å it moved the entropy by up to 6%, and in 17 of those a low mode by 10 to 58%. ", "For a random 30 early molecules of over 35 atoms, a longer search of the gas's shapes, from another seed, gained at most 0.6 kJ/mol (0.3% of the static energy). "], "spin": {"net_unpaired_electrons": "0", "about": "No other spin of the crystal's own molecule was calculated. The monomer's spin was chosen separately."}, "sublimation": [{"change": "Pb2(hmds)2(OiPr)2, crystal → Pb2(hmds)2(OiPr)2, gas", "static_energy_kJ_per_mol": {"rev-vdW-DF2": 149.7, "r²SCAN-D4": 134.3, "r²SCAN+rVV10": 150.3, "PBE0-D4": 138.6, "range": "16.0 kJ/mol, 11% of their mean size"}, "enthalpy_at_298_K_kJ_per_mol": {"rev-vdW-DF2": 147.4, "r²SCAN-D4": 132.0, "r²SCAN+rVV10": 148.0, "PBE0-D4": 136.2, "range": "16.0 kJ/mol, 11% of their mean size"}, "entropy_at_298_K_and_1_bar_J_per_mol_K": 256, "zero_point_change_kJ_per_mol": -1.3}, {"change": "1/2 Pb2(hmds)2(OiPr)2, crystal → PbC9H25NOSi2 (the monomer), gas", "static_energy_kJ_per_mol": {"rev-vdW-DF2": 151.2, "r²SCAN-D4": 148.1, "r²SCAN+rVV10": 159.0, "PBE0-D4": 152.0, "range": "10.9 kJ/mol, 7% of their mean size"}, "enthalpy_at_298_K_kJ_per_mol": {"rev-vdW-DF2": 146.4, "r²SCAN-D4": 143.3, "r²SCAN+rVV10": 154.2, "PBE0-D4": 147.2, "range": "10.9 kJ/mol, 7% of their mean size"}, "entropy_at_298_K_and_1_bar_J_per_mol_K": 242, "zero_point_change_kJ_per_mol": -3.9}], "vapour_pressure_over_the_crystal": {"°C": [25, 150, 200, 250], "log10_Pa": {"r²SCAN-D4": [-4.7, 2.0, 3.7, 5.1], "r²SCAN+rVV10": [-7.5, 0.1, 2.0, 3.5], "PBE0-D4": [-5.5, 1.5, 3.3, 4.7]}, "K_at_which_it_is_133_Pa_(1_Torr)": {"rev-vdW-DF2": 473, "r²SCAN-D4": 425, "r²SCAN+rVV10": 477, "PBE0-D4": 439, "range": "52 K, 11% of their mean size"}, "share_of_the_molecules_there": {"Pb2(hmds)2(OiPr)2": {"rev-vdW-DF2": 0.81, "r²SCAN-D4": 0.99, "r²SCAN+rVV10": 0.96, "PBE0-D4": 0.99}, "PbC9H25NOSi2 (the monomer)": {"rev-vdW-DF2": 0.19, "r²SCAN-D4": 0.0077, "r²SCAN+rVV10": 0.038, "PBE0-D4": 0.0093}}}, "parts_of_the_first_static_energy_kJ_per_mol": {"parting_the_rigid_molecules_in_rev-vdW-DF2": 158.4, "their_relaxing_in_the_gas_in_rev-vdW-DF2": -8.7, "the_D4_term_of_r²SCAN-D4": 101.0, "the_D4_term_of_PBE0-D4": 160.5}, "in_rev-vdW-DF2": {"mean_bonds_Å": {"measured": {"Pb–N": 2.243, "Pb–O": 2.287}, "relaxed_crystal": {"Pb–N": 2.266, "Pb–O": 2.327}, "gas": {"Pb–N": 2.26, "Pb–O": 2.323}}, "crystal": {"density_g_per_cm3": 1.809, "short_contacts_between_molecules_Å": {"C···H": 2.83, "H···H": 2.29, "Si···H": 3.54, "Pb···C": 3.92}, "lowest_optical_modes_at_Γ_cm-1": "28 31 32 35 36 38 46 54 57 63 69 71", "space_group": "P-1", "hall_symbol": "-P 1", "cell_Å_and_degrees": [7.217, 10.445, 11.559, 81.239, 72.129, 71.147], "fractional_sites": "Pb 0.2835 0.9370 0.5924; Si 0.6808 0.6697 0.6692; Si 0.2689 0.7531 0.8559; O 0.5424 0.9086 0.4113; N 0.4388 0.7810 0.7185; C 0.7201 0.7881 0.2272; C 0.3445 0.8224 0.3217; C 0.5199 0.8827 0.2981; C 0.7750 0.5585 0.7968; C 0.6863 0.5542 0.5571; C 0.8775 0.7623 0.5925; C 0.3475 0.7756 0.9913; C 0.2310 0.5799 0.8727; C 0.0071 0.8794 0.8703; H 0.7095 0.7694 0.1384; H 0.7577 0.6899 0.2788; H 0.8469 0.8318 0.2105; H 0.1973 0.8944 0.3653; H 0.3330 0.7969 0.2356; H 0.3679 0.7288 0.3813; H 0.4856 0.9807 0.2439; H 0.7999 0.6173 0.8592; H 0.9235 0.4856 0.7563; H 0.6736 0.4991 0.8516; H 0.5688 0.5017 0.5969; H 0.8352 0.4768 0.5301; H 0.6542 0.6131 0.4741; H 0.8931 0.7806 0.4940; H 0.0283 0.7020 0.6040; H 0.8352 0.8607 0.6324; H 0.4930 0.7011 0.9971; H 0.3637 0.8779 0.9873; H 0.2302 0.7630 0.0762; H 0.1104 0.5689 0.9562; H 0.3701 0.4972 0.8771; H 0.1852 0.5643 0.7944; H 0.0072 0.9861 0.8623; H 0.9090 0.8629 0.9621; H 0.9312 0.8671 0.8049"}, "gas": {"Pb2(hmds)2(OiPr)2": {"search": "The learned potential OrbMol-v2 relaxed 40 shaken starts, with any groups turned, and no other isomer tried. DFT relaxed the shape that it has in the crystal's start, and the potential's lowest. The second ended lower, by 2.4 kJ/mol.", "ligand_atoms_at_bonding_distance": "Pb has 1 N and 2 O (×2)", "dipole_D": 0.43, "symmetry_within_0.3_Å": {"symmetry_number": 1, "is_chiral": true}, "lowest_modes_cm-1": "15 18 24 28 36 37 48 49 55 63 64 72", "structure_Å": "Pb 1.346 -1.127 -0.149; Pb -1.588 1.127 0.157; Si 2.191 0.013 3.109; Si 3.003 -2.776 2.221; Si -1.954 -0.102 -3.168; Si -2.690 2.778 -2.516; O 0.709 1.098 -0.249; O -0.878 -1.067 0.489; N 2.149 -1.287 1.954; N -2.154 1.199 -2.034; C 1.461 3.398 -0.267; C 2.635 1.647 -1.642; C -1.236 -3.372 1.143; C -2.727 -1.533 2.003; C 1.296 2.115 -1.079; C -1.312 -1.909 1.574; C 0.627 1.065 3.083; C 2.343 -0.602 4.891; C 3.648 1.164 2.765; C 2.150 -3.877 3.495; C 4.798 -2.510 2.747; C 3.096 -3.807 0.630; C -3.061 0.064 -4.692; C -2.395 -1.761 -2.395; C -0.175 -0.189 -3.802; C -1.624 3.511 -3.895; C -4.495 2.824 -3.062; C -2.577 4.005 -1.072; H 1.835 4.219 -0.900; H 2.171 3.241 0.561; H 0.501 3.718 0.169; H 2.512 0.769 -2.294; H 3.100 2.443 -2.244; H 3.330 1.394 -0.822; H -0.212 -3.641 0.834; H -1.515 -4.038 1.975; H -1.913 -3.562 0.295; H -2.769 -0.505 2.398; H -3.080 -2.205 2.800; H -3.421 -1.616 1.150; H 0.609 2.306 -1.929; H -0.623 -1.761 2.432; H 0.550 1.632 2.144; H 0.657 1.787 3.916; H -0.282 0.453 3.205; H 1.462 -1.194 5.185; H 2.395 0.271 5.564; H 3.238 -1.214 5.078; H 4.608 0.631 2.854; H 3.668 2.017 3.464; H 3.589 1.571 1.742; H 2.149 -3.428 4.499; H 1.101 -4.063 3.211; H 2.657 -4.854 3.564; H 4.887 -1.951 3.691; H 5.350 -1.949 1.975; H 5.306 -3.479 2.887; H 3.646 -4.734 0.864; H 3.647 -3.306 -0.183; H 2.114 -4.120 0.236; H -2.895 0.989 -5.265; H -2.852 -0.782 -5.369; H -4.128 0.016 -4.423; H -3.449 -1.768 -2.071; H -2.264 -2.573 -3.130; H -1.773 -1.981 -1.516; H 0.536 -0.373 -2.980; H -0.049 -1.002 -4.538; H 0.118 0.756 -4.288; H -1.618 2.883 -4.799; H -0.578 3.629 -3.566; H -1.998 4.507 -4.186; H -4.824 3.866 -3.215; H -4.666 2.280 -4.002; H -5.145 2.376 -2.292; H -1.555 4.137 -0.678; H -2.896 4.993 -1.446; H -3.244 3.758 -0.230"}, "PbC9H25NOSi2 (the monomer)": {"search": "The learned potential OrbMol-v2 relaxed 40 shaken starts, with its groups turned and its ligands swung about the metal. DFT relaxed the shape that it has in the crystal's start, and the potential's lowest. They ended within 0.3 kJ/mol. A longer search with the potential, from another seed, then proposed a form. DFT relaxed that, which lowered it by 1.3 kJ/mol.", "net_unpaired_electrons": 0, "ligand_atoms_at_bonding_distance": "Pb has 1 N and 1 O", "dipole_D": 1.75, "symmetry_within_0.3_Å": {"symmetry_number": 1, "is_chiral": true}, "lowest_modes_cm-1": "13 31 38 56 62 65 83 85 102 138 150 158", "structure_Å": "Pb -0.547 -0.992 -0.601; Si -0.378 2.347 -0.329; Si 2.288 0.724 -0.110; O -0.979 -1.394 1.438; N 0.582 0.910 -0.313; C -1.842 -0.068 3.251; C 0.274 -1.432 3.493; C -0.589 -0.592 2.553; C -0.414 3.235 1.334; C 0.190 3.586 -1.630; C -2.160 1.849 -0.743; C 2.919 1.440 1.516; C 3.277 1.504 -1.513; C 2.677 -1.132 -0.114; H -1.579 0.558 4.119; H -2.461 -0.910 3.599; H -2.447 0.538 2.559; H -0.295 -2.306 3.849; H 1.173 -1.795 2.974; H 0.594 -0.840 4.366; H 0.010 0.274 2.202; H 0.591 3.579 1.628; H -0.791 2.582 2.136; H -1.066 4.123 1.285; H 0.259 3.122 -2.626; H 1.182 4.001 -1.386; H -0.513 4.433 -1.695; H -2.595 1.157 0.001; H -2.253 1.393 -1.745; H -2.809 2.741 -0.747; H 2.785 2.533 1.554; H 2.389 1.009 2.380; H 3.995 1.235 1.640; H 3.158 2.599 -1.535; H 2.950 1.116 -2.491; H 4.352 1.289 -1.404; H 2.161 -1.678 0.695; H 3.757 -1.289 0.041; H 2.433 -1.617 -1.076"}}}, "run_times": ["r²SCAN single point on a molecule, to choose its spin, in VASP (78 atoms): 63 s on 32 vCPUs (AMD EPYC).", "rev-vdW-DF2 relaxation of a crystal and its cell in VASP (78 atoms): 564 s on 16 vCPUs (AMD EPYC).", "rev-vdW-DF2 force constants of a crystal by finite differences in VASP, 3 runs (156 atoms): 3,999 to 4,489 s each on 16 vCPUs (AMD EPYC).", "phonons and free energies from the force constants, in Phonopy (78 atoms): 4 s on 4 vCPUs (Intel Xeon).", "single points on a crystal, up to r²SCAN+rVV10, in VASP (78 atoms): 394 s on 16 vCPUs (AMD EPYC).", "single points on a crystal, up to PBE0, in VASP (78 atoms): 2,559 s on 16 vCPUs (Intel Xeon).", "rev-vdW-DF2 single point on a molecule in its crystal's shape, in VASP (78 atoms): 205 s on 32 vCPUs (AMD EPYC).", "a search of a molecule's shapes, with the learned potential OrbMol-v2, 3 runs (39 to 78 atoms): 99 to 329 s each on 8 vCPUs (AMD EPYC).", "rev-vdW-DF2 relaxation of a molecule in VASP, 2 runs (78 atoms): 919 to 1,306 s each on 32 vCPUs (AMD EPYC).", "rev-vdW-DF2 force constants of a molecule by finite differences in VASP, 20 runs (78 atoms): 1,273 to 2,818 s each on 32 vCPUs (AMD EPYC, Intel Xeon).", "single points on a molecule, up to r²SCAN+rVV10, in VASP (78 atoms): 606 s on 32 vCPUs (AMD EPYC).", "single points on a molecule, up to PBE0, in VASP (78 atoms): 1,191 s on 32 vCPUs (AMD EPYC).", "r²SCAN single point on a molecule, to choose its spin, in VASP (39 atoms): 45 s on 16 vCPUs (Intel Xeon).", "rev-vdW-DF2 relaxation of a molecule in VASP, 3 runs (39 atoms): 482 to 935 s each on 16 vCPUs (AMD EPYC, Intel Xeon).", "rev-vdW-DF2 force constants of a molecule by finite differences in VASP, 6 runs (39 atoms): 1,398 to 1,905 s each on 16 vCPUs (AMD EPYC, Intel Xeon).", "single points on a molecule, up to r²SCAN+rVV10, in VASP (39 atoms): 337 s on 16 vCPUs (Intel Xeon).", "single points on a molecule, up to PBE0, in VASP (39 atoms): 337 s on 16 vCPUs (Intel Xeon)."]}